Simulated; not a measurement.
{"formula": "Ca3EuN2I2", "space_group": "P3m1", "property": "relaxed structure and formation energy", "method": {"name": "r²SCAN", "program": "dft", "known_error": "On compounds other than oxides and halides in our tests, it missed measured formation enthalpies by 0.06 eV per atom and volumes by 1.6% on average. Its competing phases and elements may have used any of our builds. Put on one zero, their energies agreed within 0.13 meV per atom in nine of ten, but about one magnetic run in fifty ended in another state."}, "notes": ["A learned potential took the relaxation's first steps, and DFT finished it. No distortion of lower symmetry was looked for, except any that an order of spins or orbitals brings, so the crystal may be unstable against one.", "The values with spin–orbit coupling rest on a further run, with no atom moved and the spins started along c. All the others leave it out.", "The hull is built from a list of measured and predicted phases of these elements, in the same method. Most of those were relaxed by a learned potential and then loosely by DFT, which in a few left the potential's cell as it was.", "A label such as Ca1 counts that element's sites, in the structure's order.", "Our list of phases has no other structure of this formula, so none was compared.", "r²SCAN can make the volume of a compound of divalent Eu 5% too small.", "Its two gaps alone don't show whether spin–orbit coupling has inverted the bands.", "With spin–orbit coupling a gap in r²SCAN is usually too narrow, unless the bands are inverted, so it needn't be nearer the real one than the gap without.", "r²SCAN can choose the wrong magnetic order, or give one to a crystal that really has none."], "caution": "Some of these results are doubtful; see the notes after them.", "values": {"formation_energy_eV_per_atom": -1.377, "energy_above_hull_meV_per_atom": 5, "cohesive_energy_eV_per_atom": 3.94, "band_gap_eV": 0.3, "gap_is_direct": false, "least_direct_gap_eV": 0.34, "density_g_per_cm3": 4.94, "volume_Å3_per_atom": 23.29, "magnetic_order": "ferromagnetic", "kind_of_order_is_decided_in_this_method": false, "net_moment_μB_per_formula_unit": 7.0, "formation_energy_with_spin_orbit_eV_per_atom": -1.371, "band_gap_with_spin_orbit_eV": 0.15, "dimensions_of_bonding": 3, "is_polar": true, "nearest_neighbours_Å": {"Ca–N": 2.5, "Eu–N": 2.56, "Ca–I": 3.27}, "neighbours": {"Ca1": "3 N at 2.52 Å and 3 I at 3.27 Å [CaN₃I₃ octahedron, angles 72 to 99°]", "Ca2 and Ca3": "3 N at 2.50 to 2.52 Å, 3 Ca at 3.24 Å and 3 I at 3.27 to 3.30 Å [CaN₃I₃ octahedron, angles 71 to 100°]", "Eu": "3 N at 2.56 Å, 3 Ca at 3.34 Å, 3 I at 3.37 Å and 6 Eu at 3.82 Å [EuN₃I₃ octahedron, angles 69 to 97°]", "N1": "6 Ca (3 at 2.50 and 3 at 2.52 Å)", "N2": "3 Ca at 2.52 Å and 3 Eu at 2.56 Å", "I1": "3 Ca at 3.27 Å and 3 Eu at 3.37 Å", "I2": "6 Ca (3 at 3.27 and 3 at 3.30 Å)"}, "lowest_mixture_of_other_formulas": [{"formula": "Ca2NI", "space_group": "P6_3/mmc", "share_of_atoms": 0.75, "formation_energy_eV_per_atom": -1.38, "structure_is_from": "the Materials Project"}, {"formula": "Eu2NI", "space_group": "P6_3/mmc", "share_of_atoms": 0.25, "formation_energy_eV_per_atom": -1.39, "structure_is_by_analogy": true}], "energy_above_that_mixture_meV_per_atom": 5}, "structure": {"cell": {"a": 3.824, "c": 14.717}, "sites": [["Ca", "1a", 0, 0, 0], ["Ca", "1a", 0, 0, 0.3304], ["Ca", "1b", "1/3", "2/3", 0.4919], ["Eu", "1b", "1/3", "2/3", 0.8295], ["N", "1c", "2/3", "1/3", 0.41], ["N", "1c", "2/3", "1/3", 0.9172], ["I", "1a", 0, 0, 0.6561], ["I", "1b", "1/3", "2/3", 0.1636]], "relaxed_in": "r²SCAN", "before_relaxation": {"source": "a calculated one from the Open Quantum Materials Database", "space_group": "P3m1", "cell": {"a": 3.813, "c": 14.709}, "sites": [["Ca", "1a", 0, 0, 0], ["Ca", "1a", 0, 0, 0.3324], ["Ca", "1b", "1/3", "2/3", 0.495], ["Eu", "1b", "1/3", "2/3", 0.8315], ["N", "1c", "2/3", "1/3", 0.4126], ["N", "1c", "2/3", "1/3", 0.9174], ["I", "1a", 0, 0, 0.6583], ["I", "1b", "1/3", "2/3", 0.1648]]}}, "notes_on_the_results": {"notes": ["Through its 3 N and 3 I, Ca1 shares a face with 1 Ca, edges with 6 Ca and 3 Eu, and corners with 6 Ca (Ca–I–Ca 141°) and 3 Eu. Through its 3 N and 3 I, Ca2 shares a face with 1 Ca, edges with 9 Ca, and corners with 9 Ca (Ca–N/I–Ca 141 to 179°). Through its 3 N and 3 I, Ca3 shares a face with 1 Eu, edges with 9 Ca, and corners with 3 Ca (Ca–N–Ca 179°) and 6 Eu. Through its 3 N and 3 I, Eu shares a face with 1 Ca, edges with 3 Ca and 6 Eu, and corners with 9 Ca.", "The formation energy is relative to fcc Ca, distorted bcc Eu (antiferromagnetic in r²SCAN), N₂ molecules and solid I₂.", "The relaxed crystal is itself among the listed phases, one from OQMD.", "The magnetic order is undecided, since the lowest states are too close to rank with confidence.", "The band gap is indirect, from a point near k = (0.21, 0.21, 0.5) to M. Both edges of the gap belong to the majority spin. The least direct gap within one spin lies at M. r²SCAN puts europium's filled 4f states too high, so the real gap may be much wider than r²SCAN's. Here k is in the reciprocal axes of the conventional cell."]}, "run_times": {"relaxation_and_ground_state": ["The learned potential PET-OMat, first guess at the structure, which DFT may not use (8 atoms): 12 s on 4 vCPUs (AMD EPYC).", "r²SCAN single point, 6 runs (spin-polarised): from 28 s (8 atoms, 128 k-points, light settings) to 65 s (8 atoms, 288 k-points) on 4 vCPUs (Intel Xeon), summing to 4.1 min.", "r²SCAN single point, 5 runs (spin-polarised): from 16 s (16 atoms, 64 k-points, light settings) to 42 s (32 atoms, 36 k-points, light settings) on 16 vCPUs (Intel Xeon), summing to 2.6 min.", "r²SCAN relaxation (8 atoms, 144 k-points, spin-polarised, 6 steps): 18 s on 16 vCPUs (Intel Xeon).", "r²SCAN single point with band energies (8 atoms, 288 k-points, bands at 97 k-points, spin-polarised): 33 s on 16 vCPUs (Intel Xeon).", "r²SCAN single point with band energies, 2 runs (8 atoms, spin-polarised): 53 s (98 k-points, bands at 16 k-points) and 91 s (288 k-points, bands at 18 k-points) on 4 vCPUs (Intel Xeon).", "r²SCAN+SOC single point with band energies, 2 runs (8 atoms, 98 k-points): 23 s (bands at 16 k-points) and 24 s (with a search for the band edges over many further k-points) on 16 vCPUs (Intel Xeon).", "Together these used 94 vCPU-minutes."]}}